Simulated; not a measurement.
{"series": "Al in place of Si at the dislocations of 3C-SiC", "what_changes": "the dislocation", "about": "These values are gathered from the members' own records, and the series may have further members that aren't given here. A pair of members is compared in the methods that have both. The methods disagree on it if two put it in opposite orders, each by more than any stated margin, and it's otherwise too close to tell if one is within that margin. Signs are counted likewise. A percentage is null where the mean size is within the margin. Agreement between methods doesn't show that they're right.", "quantities": [{"quantity": "the binding energy at the best place found, with the Fermi level at mid-gap unless a note says otherwise, in eV (positive for attraction)", "methods_and_checks": ["Plane-wave PAW DFT, on periodic arrays of dislocations 1 to 4 nm apart. r²SCAN relaxed the structures, and the other methods are single points. This kind of calculation missed its small check against measurements. In Si, r²SCAN binds neutral O 44% and neutral B 90% more strongly than measured, and neutral Au 53% more weakly, though measurements average over sites. A weaker check of sites, mostly against images of nitride alloys, passed with 9 of 10: in eight cases in GaN, AlN and diamond (four from one experiment) r²SCAN puts the solute on the observed side of the core, as its size alone would, and in GaN it picks the dislocation that gathers more Al, but not the one that gathers more Mg. Binding energies in other hosts, and the charge levels, are unchecked."], "members": [{"member": "90° Shockley partial (C core; double period)", "note": "Its charge is −1 at the core and −1 in the perfect crystal.", "r²SCAN": 0.51, "HSE06": 0.51, "dielectric-dependent r²SCAN hybrid": 0.53}, {"member": "90° Shockley partial (Si core; double period)", "note": "Its charge is +1 at the core and −1 in the perfect crystal.", "r²SCAN": 0.66, "HSE06": 0.93, "dielectric-dependent r²SCAN hybrid": 0.78}, {"member": "30° Shockley partial (C core)", "note": "Its charge is −1 at the core and −1 in the perfect crystal.", "r²SCAN": 0.41, "HSE06": 0.42, "dielectric-dependent r²SCAN hybrid": 0.43}, {"member": "30° Shockley partial (Si core)", "note": "Its charge is +1 at the core and −1 in the perfect crystal.", "r²SCAN": 0.72, "HSE06": 1.0, "dielectric-dependent r²SCAN hybrid": 0.86}, {"member": "Lomer edge dislocation (C core)", "note": "Its charge is −1 at the core and −1 in the perfect crystal. Its record lists doubts.", "r²SCAN": 1.22, "HSE06": 1.22, "dielectric-dependent r²SCAN hybrid": 1.26}, {"member": "Lomer edge dislocation (Si core)", "note": "Its charge is −1 at the core and −1 in the perfect crystal. Its record lists doubts.", "r²SCAN": 0.69, "HSE06": 0.73, "dielectric-dependent r²SCAN hybrid": 0.72}, {"member": "perfect screw dislocation (glide set)", "note": "Its charge is −1 at the core and −1 in the perfect crystal.", "r²SCAN": 0.55, "HSE06": 0.56, "dielectric-dependent r²SCAN hybrid": 0.56}], "agreement": {"margin": 0.03, "all methods": {"on_each_member's_sign": {"agree": 7, "disagree": 0}, "on_each_pair's_order": {"agree": 18, "disagree": 0, "too_close_to_tell": 3}}, "HSE06 against r²SCAN": {"on_each_member's_sign": {"agree": 7, "disagree": 0}, "on_each_pair's_order": {"agree": 19, "disagree": 0, "too_close_to_tell": 2}, "mean_difference": 0.0871, "mean_absolute_difference_as_percent_of_the_mean_size": 12.8, "mean_absolute_difference_in_changes_between_members_as_percent_of_their_mean_size": 47.2}, "dielectric-dependent r²SCAN hybrid against r²SCAN": {"on_each_member's_sign": {"agree": 7, "disagree": 0}, "on_each_pair's_order": {"agree": 18, "disagree": 0, "too_close_to_tell": 3}, "mean_difference": 0.0543, "mean_absolute_difference_as_percent_of_the_mean_size": 8.0, "mean_absolute_difference_in_changes_between_members_as_percent_of_their_mean_size": 20.4}}}]}